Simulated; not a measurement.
{"formula": "Sr4PdTi3O12", "space_group": "P-1", "property": "Seebeck coefficient against doping and temperature", "of": {"carriers": "holes"}, "method": {"name": "Boltzmann equation at a constant relaxation time, on HSE06's bands with spin–orbit coupling, as our own script fitted them to its levels and r²SCAN's", "program": "The DFT code and BoltzTraP2 26.3.1", "known_error": "In our only tests with gaps over 1 eV in r²SCAN, on three oxides and TiCoSb, whose gaps reach 2.2 eV, it fell short of all 14 measured coefficients, typically by a third."}, "notes": ["BoltzTraP2 interpolated the bands from 601 k-points that symmetry leaves distinct, and misses further points near the edges by about 2 meV.", "Each mass is that of one parabolic band with as many holes and the same conductivity or Seebeck coefficient.", "The values without an axis are for grains of all orientations side by side. In so low a symmetry the axes are the conductivity's principal ones, which are found anew at each doping and temperature.", "While one sign of carrier conducts, the coefficient depends on how the relaxation time changes with energy, and not on its length. The second set of values has scattering in proportion to the density of states, which in doped crystals missed measurements by more, nearly always falling short, and sometimes had the wrong sign.", "Doping only moves the Fermi level in the static crystal's bands, which is crude at 10²¹ per cm³. Phonon drag and polarons are left out, and whether the crystal can be so doped or so heated isn't calculated.", "The remaining notes are on the crystal's structure and ground state.", "In our tests on compounds of Rh, Ir, Pd, Pt or Au with oxygen or a halogen, the gap in r²SCAN was typically 30 to 50% narrower than HSE06's, which may itself be too wide."], "caution": "Some of these results are doubtful; see the notes after them.", "values": {"net_doping_per_cm3": [1e+18, 1e+19, 1e+20, 1e+21], "seebeck_coefficient_microvolt_per_K": {"300 K": [638, 440, 250, 118], "600 K": [767, 569, 373, 196], "900 K": [829, 631, 433, 243]}, "seebeck_coefficient_with_scattering_by_density_of_states_microvolt_per_K": {"300 K": [578, 380, 186, 36], "600 K": [671, 473, 277, 100], "900 K": [738, 539, 342, 156]}, "seebeck_coefficient_by_axis_microvolt_per_K": {"best conducting": {"300 K": [623, 425, 234, 104], "600 K": [748, 549, 354, 180], "900 K": [812, 614, 417, 228]}, "second": {"300 K": [627, 430, 237, 102], "600 K": [745, 547, 352, 179], "900 K": [812, 613, 416, 228]}, "third": {"300 K": [836, 637, 428, 175], "600 K": [855, 657, 456, 248], "900 K": [878, 680, 481, 280]}}, "conductivity_over_relaxation_time_1e18_per_ohm_m_s": {"300 K": [0.016, 0.16, 1.6, 15], "600 K": [0.014, 0.14, 1.4, 13], "900 K": [0.011, 0.11, 1.1, 10]}, "conductivity_over_relaxation_time_by_axis_1e18_per_ohm_m_s": {"best conducting": {"300 K": [0.023, 0.23, 2.2, 18], "600 K": [0.017, 0.17, 1.7, 14], "900 K": [0.013, 0.13, 1.2, 11]}, "second": {"300 K": [0.023, 0.23, 2.2, 17], "600 K": [0.017, 0.17, 1.6, 14], "900 K": [0.012, 0.12, 1.2, 11]}, "third": {"300 K": [0.003, 0.03, 0.36, 9.4], "600 K": [0.0078, 0.078, 0.8, 9.5], "900 K": [0.0086, 0.086, 0.87, 9.0]}}, "fermi_level_below_the_valence_band_top_eV": {"300 K": [-0.13, -0.07, 0.0, 0.1], "600 K": [-0.32, -0.2, -0.08, 0.06], "900 K": [-0.55, -0.37, -0.19, 0.0]}, "conductivity_mass_in_electron_masses": {"300 K": [1.7, 1.7, 1.8, 1.9], "600 K": [2.0, 2.1, 2.1, 2.2], "900 K": [2.5, 2.5, 2.5, 2.7]}, "seebeck_mass_in_electron_masses": {"300 K": [3.1, 3.1, 3.2, 4.4], "600 K": [4.2, 4.2, 4.2, 4.7], "900 K": [4.5, 4.5, 4.5, 4.6]}, "highest_power_factor_over_relaxation_time_1e10_W_per_m_K2_s": {"300 K": 21, "600 K": 49, "900 K": 62}, "doping_at_that_power_factor_per_cm3": {"300 K": 1e+21, "600 K": 1e+21, "900 K": 1e+21}, "seebeck_coefficient_at_that_power_factor_microvolt_per_K": {"300 K": 118, "600 K": 196, "900 K": 243}, "gap_of_these_bands_eV": 2.25}, "structure": {"cell": {"a": 5.515, "b": 5.515, "c": 7.85, "alpha": 90, "beta": 90.06, "gamma": 90}, "sites": [["Sr", "2i", 0.0004, 0.4999, 0.7481], ["Sr", "2i", 0.4995, 0.9997, 0.2519], ["Pd", "1a", 0, 0, 0], ["Ti", "1b", 0, 0, 0.5], ["Ti", "1e", 0.5, 0.5, 0], ["Ti", "1h", 0.5, 0.5, 0.5], ["O", "2i", -0.0001, 0.9955, 0.2528], ["O", "2i", 0.2205, 0.2853, 0.002], ["O", "2i", 0.2339, 0.7337, 0.5018], ["O", "2i", 0.2663, 0.2339, 0.4982], ["O", "2i", 0.2853, 0.7795, 0.9979], ["O", "2i", 0.5, 0.4963, 0.7497]], "relaxed_in": "r²SCAN", "starting_structure": "a guess, made by putting other elements into another crystal's structure, and relaxing or resizing it with learned potentials"}, "ground_state": {"method": "r²SCAN", "program": "dft", "energy_above_hull_meV_per_atom": 0, "magnetic_order": "none"}, "notes_on_the_results": {"notes": ["The bands are r²SCAN's, corrected by a fit to HSE06's own levels at 52 k-points. Near the edges the fit misses a point that is left out of it by about 14 meV, on average.", "The bands have a gap of 2.25 eV, against a gap of 1.16 eV in r²SCAN with spin–orbit coupling.", "Within 0.3 eV of their top, the valence bands have maxima at the zone-boundary point k = (0, 0, 0.5) (one valley), at Γ (one valley, 0.07 eV lower), at Γ (one valley, 0.09 eV lower), at a point near k = (0.33, 0.43, −0.02) (2 valleys, 0.14 eV lower) and further off at other points. Here k is in the reciprocal axes of the conventional cell. Near the valence band's top the fit misses one of HSE06's own levels by 45 meV, so a valley there may be only the fit's, and the holes' masses and coefficients may be well off. Valleys with a barrier of under 15 meV between them count as one.", "The highest power factor is sought among the dopings of 10¹⁷ to 10²¹ per cm³ that give the coefficient the carriers' own sign, and leave the Fermi level within 0.5 eV of the gap. At 300, 600 and 900 K it is still rising at one of those limits.", "The remaining notes are on the crystal's structure and ground state.", "The crystal's structure is within 0.1 Å of space group P4/m."]}, "run_times": {"this_property": ["r²SCAN+SOC single point with band energies, 11 runs (20 atoms, 36 k-points): from 16 s (bands at 10 k-points) to 60 s (bands at 90 k-points) on 16 vCPUs (AMD EPYC), summing to 7.2 min.", "Gaussian-process model of a hybrid's correction to the bands, 4 runs: 4 to 5 s each on 4 vCPUs (AMD EPYC), summing to 18 s.", "HSE06+SOC single point with band energies, 4 runs (20 atoms, 18 k-points, light settings): from 1.7 min to 2.5 min (both of those: bands at 12 k-points) on 16 vCPUs (AMD EPYC), summing to 7.9 min.", "BoltzTraP2, band interpolation and Boltzmann transport (20 atoms, 14 bands, 601 irreducible k-points): 7 s on 4 vCPUs (Intel Xeon).", "BoltzTraP2, band interpolation and search for valleys (20 atoms, 14 bands, 601 irreducible k-points): 4 s on 4 vCPUs (Intel Xeon).", "Together these used 4.1 vCPU-hours."]}}